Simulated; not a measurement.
{"formula": "CrPaF6", "space_group": "I4/mmm", "property": "Bader charges", "method": {"name": "r²SCAN+U (U = 1 eV on Cr), with Bader's analysis of the density", "program": "our DFT code", "known_error": "In our tests on over 100 crystals, our DFT code's and VASP's mean charges of an element differed by 0.01 e in the median, and by about 0.3 e at most, in perchlorates, where our DFT code's match a calculation with all the electrons."}, "notes": ["A Bader charge is not an oxidation state: in a salt it's usually smaller, and in an alloy it also counts how the atoms share the space.", "Our own script averages the atoms' charges, and gives any maximum of the density on a bond between two like atoms of a non-metal or metalloid to those atoms.", "The values leave out spin–orbit coupling.", "The remaining notes are on the crystal's structure and ground state.", "Few compounds of Pa have been made, so a missing competing phase is likelier than usual.", "A partly filled 5f shell has several states in r²SCAN, and a calculation can end in one that is up to 0.1 eV per atom above the lowest, with another gap and another ranking of the magnetic orders.", "r²SCAN puts the filled 5f levels of protactinium too high and the empty ones too low, so the real gap may be much wider than r²SCAN's, as it was by 1.5 to 2 eV in our tests of three dioxides.", "With spin–orbit coupling a gap in r²SCAN+U is usually too narrow, so it needn't be nearer the real one than the gap without.", "r²SCAN+U can choose the wrong magnetic order, or give one to a crystal that really has none."], "caution": "The crystal's structure or ground state is in some doubt; see the notes after the results.", "structure": {"cell": {"a": 6.131, "c": 8.424}, "sites": [["Cr", "2a", 0, 0, 0], ["Pa", "2b", 0, 0, 0.5], ["F", "4e", 0, 0, 0.234], ["F", "8h", 0.2478, 0.2478, 0]], "relaxed_in": "r²SCAN+U (U = 1 eV on Cr)", "starting_structure": "a calculated one from the Alexandria database"}, "values": {"mean_charges_e": {"Cr": 1.68, "Pa": 2.91, "F": -0.77}, "mean_basin_volumes_Å3": {"Cr": 10.2, "Pa": 18.5, "F": 17.3}}, "ground_state": {"method": "r²SCAN+U", "program": "our DFT code", "energy_above_hull_meV_per_atom": 65, "magnetic_order": "ferromagnetic", "kind_of_order_is_decided_in_this_method": false}, "notes_on_the_results": {"notes": ["The basins leave out 16% of the cell, where the density is under 0.001 electrons per bohr³.", "The remaining notes are on the crystal's structure and ground state.", "The lowest calculated mixture of competing phases rests on the fitted energy of Cr, with which that metal's compounds are usually off by 0.1 eV for each of its atoms, and seldom by over 0.3. Alloys and other metal-rich compounds of Cr are left out in r²SCAN+U, and one of them might lower the mixture.", "The ground state's moments on protactinium are the spins alone, without the orbital moments that spin–orbit coupling brings. The real moments on protactinium, and their order, may be quite different, or they may vanish.", "The magnetic order is undecided, since the lowest states are too close to rank with confidence.", "The gap depends on the order: in r²SCAN+U and on the same k-points, another state, with opposed spins and no net moment, has a gap that is 0.14 eV wider."]}, "run_times": {"this_property": ["Our DFT code, r²SCAN+U single point with Bader charges (8 atoms, 6×6×6 k-mesh, spin-polarised): 30 s on 4 vCPUs (Intel Xeon)."]}}